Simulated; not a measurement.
{"formula": "InP", "space_group": "F-43m", "property": "the band gap in LAK, TASK, mTASK or HLE17, semilocal stand-ins for a hybrid", "method": {"name": "a meta-GGA made for gaps, starting from the crystal as relaxed in r²SCAN+rVV10", "program": "VASP 6.6.1", "settings": {"functional": "mTASK"}, "run_in": "mTASK", "in_general": "Each meta-GGA is self-consistent on the ground state's structure and magnetic order, without spin–orbit coupling. In our tests against measured gaps, mean errors for s–p semiconductors and wide-gap insulators were: TASK +0.1 and −0.5 eV, mTASK +0.4 and +0.5, LAK −0.2 and −2.4, HLE17 −0.3 and −1.7, and r²SCAN −0.6 and −2.5. All were low for oxides with empty d shells, and TASK averaged −0.7 in oxides and fluorides. VASP gives the levels, and our own scripts find the band edges. Any check in GPAW calls Libxc through a wrapper of our own for LAK and HLE17, and makes some of its PAW files afresh."}, "structure": {"cell": {"a": 5.886}, "sites": [["In", "4a", 0, 0, 0], ["P", "4c", 0.25, 0.25, 0.25]], "relaxed_in": "r²SCAN+rVV10", "starting_structure": "a measured one from the Crystallography Open Database"}, "values": {"band_gap_in_mTASK_in_eV": 2.21, "excess_of_the_least_direct_gap_over_the_band_gap_in_mTASK_in_eV": 0}, "notes_on_the_results": {"notes": ["Band gap in mTASK, by VASP, on the structure that r²SCAN+rVV10 gave: 2.21 eV, direct, at Γ.", "Band gap in r²SCAN+rVV10 itself, by our DFT code in the ground state: 1.06 eV, direct, at Γ."]}, "run_times": {"this_calculation": ["VASP, mTASK ground state and band-edge search (2 atoms, 6×6×6 k-mesh): 1.9 min on 16 vCPUs (AMD EPYC)."]}}